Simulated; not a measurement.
{"formula": "SrMgAuSn2", "space_group": "I-4m2", "property": "Mössbauer parameters", "of": {"nucleus": "197Au"}, "method": {"name": "r²SCAN", "program": "dft", "known_error": "Those of linear gold(I) were 11 to 38% too small, and those of square-planar gold(III) up to 1.9 mm/s off, most of all where the measured one is near zero."}, "notes": ["Spin–orbit coupling is left out, which can move the gradients at and beside Au and Sn. In our tests it moved some heavy elements' by next to nothing, and Bi's in Bi₂Se₃ by over half."], "values": {"sites": {"Au": {"isomer_shift_mm_per_s": null, "quadrupole_splitting_mm_per_s": -0.52, "Vzz_1e21_V_per_m2": -4.92, "asymmetry": 0, "Vzz_axis": "along c"}}}, "structure": {"cell": {"a": 4.61, "c": 12.251}, "sites": [["Sr", "2a", 0, 0, 0], ["Mg", "2c", 0, 0.5, 0.25], ["Au", "2d", 0, 0.5, 0.75], ["Sn", "4e", 0, 0, 0.3841]], "relaxed_in": "r²SCAN", "starting_structure": "a calculated one from the Alexandria database"}, "ground_state": {"method": "r²SCAN", "program": "dft", "energy_above_hull_meV_per_atom": 48, "magnetic_order": "none"}, "notes_on_the_results": {"notes": ["The parameters are for atoms at rest. Velocities are for the γ ray of 77.3 keV. The splitting has the sign of eQVzz, for the ground level's tabulated quadrupole moment Q of +547 mb (Stone, IAEA, INDC(NDS)-0833, 2021).", "At Au the isomer shift comes out as +2.02 mm/s.", "At Au, a coarser mesh of k-points changes the quadrupole splitting by 0.04 mm/s.", "By Löwdin's projections in the DFT code, Au's d orbitals hold 9.71 electrons, and dxy + dx²−y² − (dxz + dyz)/2 − dz² is +0.02, with z along the axis of Vzz. These counts move charge from anions to cations, so they compare only between sites with like neighbours, and to about 0.03 electron. A positive imbalance makes Vzz more positive, but uneven p orbitals, which aren't counted, often outweigh it.", "The isomer shift is against a source in Pt, from the density at the nucleus by a straight line that is fitted to the measured shifts of 12 sites. It misses those by nearly a fifth of their range, so the shift isn't given as a value."]}, "run_times": {"this_property": ["r²SCAN single point with electric field gradients (5 atoms, 3,087 k-points): 52 s on 4 vCPUs (Intel Xeon).", "r²SCAN single point with electric field gradients on a coarser k-mesh as a check (5 atoms, 1,600 k-points): 43 s on 4 vCPUs (Intel Xeon).", "r²SCAN single point (5 atoms, 800 k-points): 18 s on 4 vCPUs (AMD EPYC).", "Together these used 7.5 vCPU-minutes."]}}